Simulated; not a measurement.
{"title": "HCl breaking the last Si–O back bond of (*O)SiF₃, with H₂O as the proton's relay, on α-cristobalite SiO₂(101) with 4.9 single silanols per nm² (after 2 HF)", "sort": "cleavage of the last back bond", "process": "chemical etching, by neutral molecules or atoms in a vacuum, with no ions, light or solvent", "equation": "(*O)SiF₃ + HCl(g) + H₂O(g) → *OH + H₂O(g) + SiClF₃(g)", "notation": "A star marks an atom that is bound to the rest of the solid, a dot a dangling bond, and (g) one molecule or atom in the gas.", "surface": "α-cristobalite SiO₂(101) with 4.9 single silanols per nm². On the reacting Si atom, F took the place of OH. The surface had already been through (*O)₃SiF + HF(g) → (*O)₂SiF₂ + *OH. Then came (*O)₂SiF₂ + HF(g) → (*O)SiF₃ + *OH. Each earlier step gave the lowest such product that a search found, whatever its barrier.", "molecules": ["HCl, hydrogen chloride", "H₂O, water"], "series": [{"series": "A molecule breaks one of a surface atom's bonds (the proton's relay: H₂O; the surface: α-cristobalite SiO₂(101) with 4.9 single silanols per nm²; the site: 1; the bond: to *O (a back bond); the atom's end groups: F₃; the atom's bonds to the solid: 1; the earlier steps: 2 × HF)", "what_changes": "the etchant", "here": "HCl"}, {"series": "A molecule breaks one of a surface atom's bonds (the etchant: HCl; the surface: α-cristobalite SiO₂(101) with 4.9 single silanols per nm²; the site: 1; the bond: to *O (a back bond); the atom's end groups: F₃; the atom's bonds to the solid: 1; the earlier steps: 2 × HF)", "what_changes": "the proton's relay", "here": "H₂O"}, {"series": "A molecule breaks one of a surface atom's bonds (the etchant: HCl; the proton's relay: H₂O; the atom's end groups: F₃; the atom's bonds to the solid: 1; the earlier steps: 2 × HF; the kind of bond: one to the solid)", "what_changes": "the surface and its site", "here": "α-cristobalite SiO₂(101) with 4.9 single silanols per nm²; site 1; (*O)SiF₃; bond to *O (a back bond)"}, {"series": "A molecule breaks one of a surface atom's bonds (the etchant: HCl; the proton's relay: H₂O; the surface: α-cristobalite SiO₂(101) with 4.9 single silanols per nm²; the site: 1; the atom's end groups at first: F; the kind of bond: one to the solid; the earlier steps' gas: HF)", "what_changes": "the number of earlier steps on that atom", "here": "2, (*O)SiF₃, bond to *O (a back bond)"}], "method": {"slab": "The slab was cut from the bulk crystal, with two sheets of tetrahedra. Its lowest layers are held at the bulk's places, and their cut bonds are capped with H. Its top was annealed with the learned potential PET-MAD-S 1.6, and r²SCAN+rVV10 then chose among several forms. For this record DFT relaxed all but the 40 held atoms of the slab's 115 (Si₃₂H₁₇O₆₃F₃), in a periodic cell of 12.86 by 12.86 Å at 99° (1.63 nm²) that is 25 Å high. The cell's sides and the held atoms' places were set beforehand, with our DFT code, another plane-wave PAW code.", "dft": "Plane-wave PAW DFT in VASP 6.6.1, with a cutoff of 500 eV, the Γ point alone, Gaussian smearing of 0.01 eV and a dipole correction. Each gas is one molecule in a box, at the same cutoff. The PAW datasets are VASP's Cl_h, F_GW_new, H_GW, O_GW_new and Si, whose projectors are applied in real space on slabs. Structures were converged on r²SCAN+rVV10's own forces, to 0.03 eV/Å unless a doubt says otherwise, by our optimiser, in which a learned potential only chooses the next point. A few later relaxations took BFGS steps instead. Each energy is then a single point from a fresh start, with its total moment held at a whole number. Where a closed shell on a slab had orbitals that polarise easily, or a narrow gap, a start with opposed moments was tried too, and a triplet if that won, if the gap was narrow or, in r²SCAN+rVV10, if one atom had filled and empty levels close together. A molecule with a small gap was tried at other total moments. Other methods began from r²SCAN+rVV10's moments, and on a slab kept an open shell's total. The lowest state is given, and that search can miss a lower one. The values in HSE06-D3(BJ), rev-vdW-DF2 and RPBE are such single points on r²SCAN+rVV10's structures, and not those methods' own minima or saddles. RPBE has no dispersion term, so can put a state that dispersion binds, as it does a large adsorbed molecule, far too high. Short launches in RPBE start each run, seed its spins, and print the charges of r²SCAN+rVV10's orbitals, which they then hold still. Their energies and forces, of which VASP can warn, aren't used. HSE06's exact exchange is on VASP's coarser grid (PRECFOCK = Fast), which by an estimate puts about 1% of such cases off by 0.02 to 0.05 eV, or over 10% of a small value.", "search": "Paths were searched with the potential PET-MAD (PET-MAD-S 1.6, learned from r²SCAN without spin), with D3(BJ) added. From 1 choice of reacting atoms it relaxed 230 poses with the bonds half made, tried to climb from 33 of them to saddles, and drove the bonds from 16 other starts, and found 29 paths, repeats included. 6 of the lowest paths were then tried in DFT. The record gives one that runs downhill from the gas if there is one, and otherwise the lowest, preferring those without side reactions. Each saddle has a negative curvature in DFT, and was followed down on both sides. A lower path, or another reaction altogether, may exist. Any barrier between the gas and the path's start wasn't searched for in DFT. Beside those counts, a second search from 40 new starts, with another learned potential, offered DFT two further paths. The lowest product was also sought by a second search, from new starts. Adsorbed forms were then sought again, by 236 relaxations on PET-MAD, this time also keeping those in which a proton passes to a base. DFT relaxed 4 of the new forms, which gave the adsorbed complex.", "clusters": "A value “on a cluster” is the slab's in HSE06-D3(BJ), plus the named method's less HSE06-D3(BJ)'s on H10ClF3O3Si3, which is cut from each structure around the reacting atoms, with H on its 6 cut bonds. A gas is its own cluster. Those runs are PySCF's, all-electron and scalar-relativistic (X2C), with density fitting and no counterpoise correction. The functionals are in x2c-TZVPPall with added diffuse functions, and the VV10 and rVV10 terms are evaluated on densities that were converged without them. CCSD(T) is on restricted Hartree–Fock orbitals in x2c-TZVPPall, with a frozen core, and without the empty natural orbitals that MP2 and HSE06 hardly fill. MP2 adds those orbitals and the step to x2c-QZVPPall with diffuse functions, without extrapolating. Whatever the cluster leaves out, such as most of a molecule's binding by dispersion, stays the hybrid's. As a test of the cut, the change from r²SCAN+rVV10 to HSE06-D3(BJ) in the reaction energy differs by 0.06 eV between cluster and slab, or 11% of that value. In six steps of deposition, ωB97M-V's values on a cluster lay a mean 0.07 eV (6%) from its values on the whole slab in our DFT code, mostly binding more, and 0.19 eV (25%) for one adsorption.", "zero_point_terms": "They are harmonic, from the vibrations of 11 atoms at and around the reacting bonds, with all the others held. DFT's are from central differences of 0.03 Å, which soften the turning of an X–H, so that a free H₂'s or HF's reads up to about 200i cm⁻¹. "}, "known_errors": ["Where 17 saddles from the same search were set against experiments, mostly for small molecules on silicon and metals, r²SCAN+rVV10's energy from the gas was off by 0.38 eV on average (70% of their mean size), and too low in 16. Against seven measured activation energies of eliminations from silanes, halodisilanes and germanes in the gas, r²SCAN+rVV10 with zero-point terms was off by 0.18 eV on average (8%), and missed our mark on the changes between like reactions (0.28 eV off, or about 100% of their mean size). On those molecules ωB97M-V (7%) and CCSD(T) (5%) met our marks. The highest step of one atom's removal didn't predict the measured activation energies of eight whole etches of Si and SiO₂, and missed our mark. Three of those, all by halogens or their atoms, had a stage for which no path to a stable product was found, and the other five were off by 0.8 eV on average (about 80%). These checks, and any counts of repeated searches, are from calculations in our DFT code, another code. The quickest 26 of 28 steps that were searched afresh in both codes had the same sort of outcome, though in one a search found only a part of the path. Their r²SCAN+rVV10 barriers and other energies differed by a mean 0.018 eV (under 2%), and by at most 0.05 eV but for two reaction energies (0.13 and 0.28 eV), whose searches probably found different products. The other 2 weren't compared.", "In a random 44 steps with a whole barrier, a harder search from another seed moved that by a mean 0.04 eV (3%), and lowered no highest saddle by over 0.05 eV, but in two it found only a barrier 0.3 or 0.5 eV (5 or 48%) higher. Of eight with a partial or stray path, it lowered one by 1.05 eV (75% of those barriers' mean). Of 11 with no barrier, it gave a saddle in one. ", "Energies are electronic ones, extrapolated to no smearing, with no zero-point, thermal or entropy terms and no spin–orbit coupling. They hold for this slab and coverage, and the slab's size wasn't varied for this case.", "A lower adsorbed form may still lie nearby. ", "A surface that earlier steps prepared may not be in its lowest form. "], "doubts": ["Some of these results are doubtful; see the notes after them."], "reacting_bonds": {"mechanism_searched": "The reacting Si atom gains Cl, and the O atom from which it parts gains H. The proton goes by way of H₂O, which takes it and gives up one of its own.", "site_and_mechanism": "by a relay", "bonds_to_form": ["Si81–Cl116", "O118–H117", "O85–H119"], "bonds_to_break": ["Cl116–H117", "O118–H119", "Si81–O85"]}, "outcome": "Three saddles were found on the path. The step's largest rise is from the adsorbed complex to the products apart.", "values": [{"quantity": "barrier, for a later part of the step", "definition": "The energy of saddle 3 less that of the adsorbed complex. It's the path's largest rise from a minimum to a later saddle. The path itself starts 0.90 eV above the latter, and no barrier between those two was calculated. Each method takes its own largest such value, among the sound states that it calculated, so in CCSD(T) on a cluster and ωB97M-V on a cluster it's from the adsorbed complex to saddle 1; and in RPBE it's from the adsorbed complex to saddle 2.", "eV": {"r²SCAN+rVV10": 1.17, "CCSD(T) on a cluster": 1.18, "HSE06-D3(BJ)": 1.15, "rev-vdW-DF2": 1.13, "RPBE": 1.4, "ωB97M-V on a cluster": 1.08}, "agreement": "The slab's 3 methods with dispersion span 0.04 eV, or 3% of r²SCAN+rVV10's value.", "zero_point_term_to_add_eV": {"r²SCAN+rVV10": -0.05}}, {"quantity": "saddle's energy from the gas, for a later part of the step", "definition": "The energy of saddle 3 less that of the reactants apart. It's negative where the saddle lies below the gas's level. Each method takes its own largest such value, among the sound states that it calculated, so in CCSD(T) on a cluster and ωB97M-V on a cluster it's from the reactants apart to saddle 1; and in RPBE it's from the reactants apart to saddle 2.", "eV": {"r²SCAN+rVV10": -0.09, "CCSD(T) on a cluster": 0.29, "HSE06-D3(BJ)": 0.03, "rev-vdW-DF2": 0.0, "RPBE": 1.15, "ωB97M-V on a cluster": 0.05}, "agreement": "The slab's 3 methods with dispersion lie on both sides of zero, and span 0.12 eV. RPBE, without dispersion, has the opposite sign to r²SCAN+rVV10. CCSD(T) on a cluster has the opposite sign to r²SCAN+rVV10. ωB97M-V on a cluster has the opposite sign to r²SCAN+rVV10.", "zero_point_term_to_add_eV": {"r²SCAN+rVV10": 0.18}}, {"quantity": "reverse barrier, for a part of the step", "definition": "The energy of saddle 3 less that of the path's end. It's the largest such rise on the way back from the path's end. Each method takes its own largest such value, among the sound states that it calculated, so in CCSD(T) on a cluster and ωB97M-V on a cluster it's from the path's end to saddle 1; and in RPBE it's from the path's end to saddle 2.", "eV": {"r²SCAN+rVV10": 0.31, "CCSD(T) on a cluster": 0.48, "HSE06-D3(BJ)": 0.34, "rev-vdW-DF2": 0.33, "RPBE": 1.09, "ωB97M-V on a cluster": 0.32}, "agreement": "The slab's 3 methods with dispersion span 0.03 eV, or 10% of r²SCAN+rVV10's value.", "zero_point_term_to_add_eV": {"r²SCAN+rVV10": -0.03}}, {"quantity": "largest rise", "definition": "Each method's own largest rise from one state to a later one, between the reactants and the products, among the states that it calculated. In r²SCAN+rVV10 it's from the adsorbed complex to the products apart.", "eV": {"r²SCAN+rVV10": 1.78, "CCSD(T) on a cluster": 1.54, "HSE06-D3(BJ)": 1.64, "rev-vdW-DF2": 1.57, "RPBE": 1.4, "ωB97M-V on a cluster": 1.62}, "agreement": "The slab's 3 methods with dispersion span 0.21 eV, or 12% of r²SCAN+rVV10's value.", "zero_point_term_to_add_eV": {"r²SCAN+rVV10": -0.11}}, {"quantity": "adsorption energy", "definition": "The energy of the adsorbed complex less that of the reactants apart. It's negative where the gas binds, and includes a proton's move to a base. Only places near the reacting sites were searched.", "eV": {"r²SCAN+rVV10": -1.26, "CCSD(T) on a cluster": -0.9, "HSE06-D3(BJ)": -1.11, "rev-vdW-DF2": -1.12, "RPBE": -0.25, "ωB97M-V on a cluster": -1.03}, "agreement": "The slab's 3 methods with dispersion agree on the sign, and span 0.15 eV, or 12% of r²SCAN+rVV10's value. RPBE, without dispersion, has the same sign as r²SCAN+rVV10.", "zero_point_term_to_add_eV": {"r²SCAN+rVV10": 0.23}}, {"quantity": "reaction energy", "definition": "The energy of the products apart less that of the reactants apart. It's negative where the step releases energy. The surface after was relaxed from this path's end, and may not be in its lowest form.", "eV": {"r²SCAN+rVV10": 0.51, "CCSD(T) on a cluster": 0.65, "HSE06-D3(BJ)": 0.53, "rev-vdW-DF2": 0.44, "RPBE": 0.1, "ωB97M-V on a cluster": 0.59}, "agreement": "The slab's 3 methods with dispersion agree on the sign, and span 0.09 eV, or 18% of r²SCAN+rVV10's value. RPBE, without dispersion, has the same sign as r²SCAN+rVV10.", "zero_point_term_to_add_eV": {"r²SCAN+rVV10": 0.12}}, {"quantity": "reaction energy to the lowest product found", "definition": "The same equation's energy, to the lowest product of a separate search over sites and conformers, which a learned potential proposed and DFT relaxed. No path to that product was calculated. This case's series take this value. Its route or site: by a relay. In it O85 is bonded to H119 and Si61; H119 is bonded to O85.", "eV": {"r²SCAN+rVV10": 0.36, "HSE06-D3(BJ)": 0.38, "rev-vdW-DF2": 0.3, "RPBE": -0.05}, "agreement": "The slab's 3 methods with dispersion agree on the sign, and span 0.08 eV, or 22% of r²SCAN+rVV10's value. RPBE, without dispersion, has the opposite sign to r²SCAN+rVV10."}, {"quantity": "reaction energy before anything leaves", "definition": "The energy of the path's end less that of the reactants apart. In r²SCAN+rVV10 the path's end lies 0.12 eV above the lowest adsorbed product found.", "eV": {"r²SCAN+rVV10": -0.4, "CCSD(T) on a cluster": -0.2, "HSE06-D3(BJ)": -0.3, "rev-vdW-DF2": -0.33, "RPBE": 0.06, "ωB97M-V on a cluster": -0.28}, "agreement": "The slab's 3 methods with dispersion agree on the sign, and span 0.10 eV, or 25% of r²SCAN+rVV10's value. RPBE, without dispersion, has the opposite sign to r²SCAN+rVV10.", "zero_point_term_to_add_eV": {"r²SCAN+rVV10": 0.21}}, {"quantity": "desorption energy of what leaves", "definition": "The energy of the products apart less that of the path's end. It includes the surface's relaxation afterwards, and no barrier to it was searched for. In r²SCAN+rVV10 the path's end lies 0.12 eV above the lowest adsorbed product found.", "eV": {"r²SCAN+rVV10": 0.91, "CCSD(T) on a cluster": 0.84, "HSE06-D3(BJ)": 0.83, "rev-vdW-DF2": 0.78, "RPBE": 0.04, "ωB97M-V on a cluster": 0.86}, "agreement": "The slab's 3 methods with dispersion agree on the sign, and span 0.13 eV, or 14% of r²SCAN+rVV10's value. RPBE, without dispersion, has the same sign as r²SCAN+rVV10.", "zero_point_term_to_add_eV": {"r²SCAN+rVV10": -0.1}}, {"quantity": "reaction energy to the lowest adsorbed product found", "definition": "The energy of a lower form of the path's end less that of the reactants apart. DFT had met it in this case's searches, and relaxed it again, but no path to it is given. The atoms that are to leave lie up to 4.2 Å from their places at the path's end, and the others up to 1.5 Å. No bond's length differs by over 15%.", "eV": {"r²SCAN+rVV10": -0.52, "HSE06-D3(BJ)": -0.48, "rev-vdW-DF2": -0.44, "RPBE": -0.1}, "agreement": "The slab's 3 methods with dispersion agree on the sign, and span 0.08 eV, or 15% of r²SCAN+rVV10's value. RPBE, without dispersion, has the same sign as r²SCAN+rVV10.", "zero_point_term_to_add_eV": {"r²SCAN+rVV10": 0.24}}, {"quantity": "desorption energy from the lowest adsorbed product found", "definition": "The energy of the products apart less that of this adsorbed product. It includes the surface's relaxation afterwards, and no barrier to it was searched for. Here the surface was relaxed from this product, and in r²SCAN+rVV10 lies 0.06 eV below the path's own surface after the step.", "eV": {"r²SCAN+rVV10": 0.97, "HSE06-D3(BJ)": 0.94, "rev-vdW-DF2": 0.81, "RPBE": 0.1}, "agreement": "The slab's 3 methods with dispersion agree on the sign, and span 0.16 eV, or 16% of r²SCAN+rVV10's value. RPBE, without dispersion, has the same sign as r²SCAN+rVV10.", "zero_point_term_to_add_eV": {"r²SCAN+rVV10": -0.13}}], "notes": ["In the adsorbed complex a proton is already shared or has passed to a base, and no other bond has changed. That is the lowest state found before the highest saddle.", "Where two minima follow each other on the path, the saddle between them wasn't located. They can differ in conformation or in bonding.", "The first search's path had its top at -0.09 eV from the reactants apart in r²SCAN+rVV10, and a saddle at which none of the step's bonds was clearly changing. So the search was repeated from another seed. That gave a path whose saddles and end reach -0.01 eV, and whose reaction energy, with any further reactions, is +0.50 eV. It was less sound or not clearly better, so this record gives the first. The first's reaction energy is +0.51 eV."], "states": {"about": "All of these are r²SCAN+rVV10's, unless a key names another method. An atom's number is its place in the cell, and a bonded neighbour is any atom within about 1.3 times the sum of the covalent radii, which at a saddle can be a mere contact. Energies count from the surface before the step, with any arriving gas far away. An imaginary wavenumber is from DFT's curvature along a direction that the optimiser's model gave, so its size is roughly a lower limit. Stiff vibrations are the harmonic ones above 1300 cm⁻¹, of the atoms around the reacting bonds alone. A slab's gap and edges are those of the whole thin slab at its k-points, surface states and underside included, so they aren't the material's own. Where a molecule has no bound empty level, its LUMO is a state of its box. The dipole is the whole cell's, and is positive where its positive end is on top. Bader's charges are from VASP's smooth valence density, in basins that critic2 found, and in tests lay up to 0.23 e from those of our DFT code (about 6% of Si's, and 10% of H's). ", "in_order": [{"state": "the surface before the step", "is": "a minimum", "lengths_Å": {"Si81–O85": 1.59}, "bonded_neighbours_Å": {"Si81": "F111 1.57, F114 1.57, F112 1.57, O85 1.59", "O85": "Si81 1.59, Si61 1.62"}, "bader_charges_e": {"Si81": 3.28, "O85": -1.62}, "gap_eV": {"r²SCAN+rVV10": 6.63, "HSE06-D3(BJ)": 7.73}, "band_edges_from_the_vacuum_eV": {"r²SCAN+rVV10": {"highest_filled": -8.26, "lowest_empty": -1.62}, "HSE06-D3(BJ)": {"highest_filled": -9.2, "lowest_empty": -1.47}}, "dipole_e_Å": -0.17, "angles_deg": {"Si81–O85–Si61": 147}}, {"state": "the first arriving gas", "is": "a molecule of HCl", "lengths_Å": {"Cl116–H117": 1.28}, "stiff_vibrations_per_cm": [2979], "bonded_neighbours_Å": {"Cl116": "H117 1.28", "H117": "Cl116 1.28"}, "bader_charges_e": {"Cl116": -0.3, "H117": 0.3}, "homo_lumo_gap_eV": {"r²SCAN+rVV10": 7.79, "HSE06-D3(BJ)": 8.3}}, {"state": "the second arriving gas", "is": "a molecule of H₂O", "lengths_Å": {"O118–H119": 0.96}, "stiff_vibrations_per_cm": [1629, 3778, 3882], "bonded_neighbours_Å": {"O118": "H119 0.96, H120 0.96", "H119": "O118 0.96"}, "bader_charges_e": {"O118": -1.25, "H119": 0.62}, "homo_lumo_gap_eV": {"r²SCAN+rVV10": 7.19, "HSE06-D3(BJ)": 7.95}}, {"state": "the adsorbed complex", "is": "a minimum off the path, the lowest that was found before the step's heavy atoms react, which may lie at another site", "energy_eV": -1.26, "lengths_Å": {"O118–H117": 1.06, "Cl116–H117": 1.8, "O118–H119": 0.97, "H120–O106": 1.54, "Cl116–H101": 2.12}, "stiff_vibrations_per_cm": [1570, 1692, 2280, 2692, 3647], "bonded_neighbours_Å": {"H101": "O97 0.98", "O106": "H109 0.97, Si83 1.66", "Cl116": "none", "H117": "O118 1.06", "O118": "H119 0.97, H120 1.03, H117 1.06", "H119": "O118 0.97", "H120": "O118 1.03"}, "bader_charges_e": {"H101": 0.66, "O106": -1.48, "Cl116": -0.71, "H117": 0.65, "O118": -1.31, "H119": 0.72, "H120": 0.71, "sum over the atoms from the gas": 0.06}, "gap_eV": {"r²SCAN+rVV10": 6.12, "HSE06-D3(BJ)": 6.91}, "dipole_e_Å": 0.05}, {"state": "the path's start", "is": "a minimum", "energy_eV": -0.36, "lengths_Å": {"Si81–Cl116": 5.07, "O118–H117": 1.16, "O85–H119": 2.02, "Cl116–H117": 1.6, "O118–H119": 0.98, "Si81–O85": 1.73}, "other_bonds_since_the_reactants": "O78–Si81 formed"}, {"state": "saddle 1", "is": "a saddle", "energy_eV": -0.17, "lengths_Å": {"Si81–Cl116": 3.05, "O118–H117": 1.25, "O85–H119": 2.65, "Cl116–H117": 1.51, "O118–H119": 0.97, "Si81–O85": 1.71}, "angles_deg": {"H117–Cl116–Si81": 84, "O85–Si81–Cl116": 80, "Cl116–H117–O118": 176, "H119–O118–H117": 105, "O118–H119–O85": 120, "Si81–O85–H119": 96}, "stiff_vibrations_per_cm": [1379, 1642, 3351, 3704], "bonded_neighbours_Å": {"Si81": "F112 1.61, F114 1.62, F111 1.69, O85 1.71, O78 1.76", "O85": "Si61 1.58, Si81 1.71", "Cl116": "H117 1.51", "H117": "O118 1.25, Cl116 1.51", "O118": "H119 0.97, H120 0.99, H117 1.25", "H119": "O118 0.97"}, "bader_charges_e": {"Si81": 3.29, "O85": -1.62, "Cl116": -0.61, "H117": 0.53, "O118": -1.28, "H119": 0.7}, "gap_eV": {"r²SCAN+rVV10": 5.64, "HSE06-D3(BJ)": 6.57}, "dipole_e_Å": -0.83, "other_bonds_since_the_reactants": "O78–Si81 formed"}, {"state": "intermediate 1", "is": "a minimum", "energy_eV": -0.39, "lengths_Å": {"Si81–Cl116": 2.29, "O118–H117": 1.07, "O85–H119": 2.38, "Cl116–H117": 1.77, "O118–H119": 0.98, "Si81–O85": 1.74}, "other_bonds_since_the_reactants": "O78–Si81 formed"}, {"state": "intermediate 2", "is": "a minimum", "energy_eV": -0.29, "lengths_Å": {"Si81–Cl116": 2.25, "O118–H117": 1.05, "O85–H119": 1.7, "Cl116–H117": 1.83, "O118–H119": 1.01, "Si81–O85": 1.8}, "other_bonds_since_the_reactants": "O78–Si81 formed"}, {"state": "saddle 2", "is": "a saddle", "energy_eV": -0.27, "lengths_Å": {"Si81–Cl116": 2.2, "O118–H117": 1.0, "O85–H119": 1.32, "Cl116–H117": 2.04, "O118–H119": 1.14, "Si81–O85": 1.9}, "angles_deg": {"H117–Cl116–Si81": 94, "O85–Si81–Cl116": 93, "Cl116–H117–O118": 143, "H119–O118–H117": 97, "O118–H119–O85": 170, "Si81–O85–H119": 106}, "stiff_vibrations_per_cm": [1430, 1640, 1795, 3181, 3413], "bonded_neighbours_Å": {"Si81": "F112 1.62, F114 1.65, F111 1.69, O78 1.87, O85 1.90, Cl116 2.20", "O85": "Si61 1.63, Si81 1.90", "Cl116": "Si81 2.20", "H117": "O118 1.00", "O118": "H120 0.98, H117 1.00, H119 1.14", "H119": "O118 1.14"}, "bader_charges_e": {"Si81": 3.25, "O85": -1.55, "Cl116": -0.74, "H117": 0.68, "O118": -1.3, "H119": 0.66}, "gap_eV": {"r²SCAN+rVV10": 5.81, "HSE06-D3(BJ)": 6.71}, "dipole_e_Å": -0.47, "other_bonds_since_the_reactants": "O78–Si81 formed"}, {"state": "intermediate 3", "is": "a minimum", "energy_eV": -0.33, "lengths_Å": {"Si81–Cl116": 2.13, "O118–H117": 0.97, "O85–H119": 1.04, "Cl116–H117": 2.34, "O118–H119": 1.52, "Si81–O85": 2.15}, "other_bonds_since_the_reactants": "O78–Si81 formed"}, {"state": "intermediate 4", "is": "a minimum", "energy_eV": -0.39, "lengths_Å": {"Si81–Cl116": 2.14, "O118–H117": 0.97, "O85–H119": 1.0, "Cl116–H117": 3.75, "O118–H119": 1.71, "Si81–O85": 2.26}, "other_bonds_since_the_reactants": "O78–Si81 formed"}, {"state": "saddle 3", "is": "a saddle", "energy_eV": -0.09, "lengths_Å": {"Si81–Cl116": 2.09, "O118–H117": 0.96, "O85–H119": 0.97, "Cl116–H117": 5.58, "O118–H119": 4.04, "Si81–O85": 2.45}, "angles_deg": {"H117–Cl116–Si81": 111, "O85–Si81–Cl116": 86, "Cl116–H117–O118": 41, "H119–O118–H117": 104, "O118–H119–O85": 126, "Si81–O85–H119": 96}, "stiff_vibrations_per_cm": [1627, 3743, 3755, 3854], "bonded_neighbours_Å": {"Si81": "F112 1.61, F111 1.63, F114 1.64, O78 1.91, Cl116 2.09", "O85": "H119 0.97, Si61 1.64", "Cl116": "Si81 2.09", "H117": "O118 0.96", "O118": "H120 0.96, H117 0.96", "H119": "O85 0.97"}, "bader_charges_e": {"Si81": 3.22, "O85": -1.46, "Cl116": -0.75, "H117": 0.69, "O118": -1.34, "H119": 0.67}, "gap_eV": {"r²SCAN+rVV10": 5.85, "HSE06-D3(BJ)": 6.79}, "dipole_e_Å": -0.54, "other_bonds_since_the_reactants": "O78–Si81 formed"}, {"state": "intermediate 5", "is": "a minimum", "energy_eV": -0.24, "lengths_Å": {"Si81–Cl116": 2.09, "O118–H117": 0.97, "O85–H119": 0.97, "Cl116–H117": 6.16, "O118–H119": 5.29, "Si81–O85": 2.42}, "other_bonds_since_the_reactants": "O78–Si81 formed"}, {"state": "the path's end", "is": "a minimum", "energy_eV": -0.4, "lengths_Å": {"Si81–Cl116": 1.99, "O118–H117": 0.97, "O85–H119": 0.96, "Cl116–H117": 6.42, "O118–H119": 5.62, "Si81–O85": 3.25}, "stiff_vibrations_per_cm": [1645, 3608, 3791, 3819], "bonded_neighbours_Å": {"Si81": "F112 1.56, F114 1.57, F111 1.58, Cl116 1.99", "O85": "H119 0.96, Si61 1.62", "Cl116": "Si81 1.99", "H117": "O118 0.97", "O118": "H120 0.96, H117 0.97", "H119": "O85 0.96"}, "bader_charges_e": {"Si81": 3.21, "O85": -1.47, "Cl116": -0.73, "H117": 0.64, "O118": -1.28, "H119": 0.68}, "gap_eV": {"r²SCAN+rVV10": 6.34, "HSE06-D3(BJ)": 7.39}, "dipole_e_Å": 0.07}, {"state": "the surface after the step", "is": "a minimum", "lengths_Å": {"O85–H119": 0.98}, "stiff_vibrations_per_cm": [3497], "bonded_neighbours_Å": {"O85": "H119 0.98, Si61 1.63", "H119": "O85 0.98"}, "bader_charges_e": {"O85": -1.5, "H119": 0.7}, "gap_eV": {"r²SCAN+rVV10": 6.52, "HSE06-D3(BJ)": 7.63}, "band_edges_from_the_vacuum_eV": {"r²SCAN+rVV10": {"highest_filled": -8.31, "lowest_empty": -1.79}, "HSE06-D3(BJ)": {"highest_filled": -9.25, "lowest_empty": -1.62}}, "dipole_e_Å": -0.32}, {"state": "the first leaving gas", "is": "a molecule of H₂O", "lengths_Å": {"O118–H117": 0.96}, "stiff_vibrations_per_cm": [1628, 3780, 3883], "bonded_neighbours_Å": {"H117": "O118 0.96", "O118": "H117 0.96, H120 0.96"}, "bader_charges_e": {"H117": 0.61, "O118": -1.23}, "homo_lumo_gap_eV": {"r²SCAN+rVV10": 7.19, "HSE06-D3(BJ)": 7.95}}, {"state": "the second leaving gas", "is": "a molecule of SiClF₃", "lengths_Å": {"Si81–Cl116": 2.0}, "bonded_neighbours_Å": {"Si81": "F112 1.57, F114 1.57, F111 1.57, Cl116 2.00", "Cl116": "Si81 2.00"}, "bader_charges_e": {"Si81": 3.22, "Cl116": -0.74}, "homo_lumo_gap_eV": {"r²SCAN+rVV10": 8.68, "HSE06-D3(BJ)": 9.21}}]}, "structures": {"about": "Positions in Å of the reacting groups and the atoms that hold them, with the vacuum along +z. The minima and saddles are r²SCAN+rVV10's. The slab is periodic in its plane, so two bonded atoms may be printed a cell apart.", "the path's start": "Si61 7.31 14.23 11.92; O78 4.06 12.99 12.26; Si81 4.77 13.49 13.79; O85 6.30 13.60 12.99; F111 3.19 13.36 14.40; F112 4.86 14.99 14.34; F114 5.26 12.27 14.68; Cl116 8.07 16.63 16.00; H117 8.04 15.09 15.58; O118 8.19 13.97 15.27; H119 7.52 13.71 14.60; H120 9.07 14.00 14.81", "saddle 1": "Si61 7.24 14.23 11.85; O78 3.87 12.78 12.34; Si81 4.71 13.43 13.76; O85 6.13 13.75 12.87; F111 3.36 13.10 14.72; F112 4.25 14.97 13.77; F114 5.44 12.14 14.42; Cl116 6.32 14.91 15.88; H117 7.39 13.90 15.56; O118 8.22 13.02 15.23; H119 7.78 12.51 14.53; H120 9.01 13.46 14.83", "saddle 2": "Si61 7.29 14.14 11.88; O78 3.97 12.93 12.28; Si81 4.75 13.25 13.95; O85 6.41 13.40 13.03; F111 3.23 13.03 14.64; F112 4.48 14.84 13.74; F114 5.07 11.63 14.00; Cl116 5.70 13.58 15.91; H117 7.46 12.69 15.39; O118 8.01 12.43 14.60; H119 7.30 12.81 13.80; H120 8.82 13.00 14.58", "saddle 3": "Si61 7.46 14.09 11.81; O78 3.84 12.83 12.40; Si81 4.45 13.10 14.19; O85 6.55 13.32 12.94; F111 2.97 12.85 14.81; F112 4.33 14.67 13.84; F114 4.96 11.56 14.01; Cl116 5.61 13.39 15.91; H117 10.81 11.55 15.10; O118 10.36 12.32 15.45; H119 6.95 12.51 13.28; H120 9.59 11.97 15.92", "the path's end": "Si61 7.49 14.09 11.79; O78 3.47 13.05 12.57; Si81 4.57 13.53 15.49; O85 6.59 13.40 12.95; F111 3.01 13.38 15.72; F112 4.77 14.80 14.62; F114 5.01 12.19 14.80; Cl116 5.51 13.71 17.23; H117 12.62 12.24 14.76; O118 11.89 12.61 15.29; H119 6.73 12.45 13.09; H120 11.37 11.85 15.56"}, "notes_on_the_results": {"doubts": ["The path's start lies 0.90 eV above the adsorbed complex. No path up to it was converged, so a higher saddle may lie there.", "At the path's start Cl116–H117 parted already. No saddle was located for that, and one may lie higher.", "By the path's start Si81, F111 and F112 have already moved by over 1 Å, with O78–Si81 formed. No saddle was located for that, and one may lie higher.", "At saddle 3 none of the step's own bonds is clearly forming or breaking: each is either well beyond a bond's length or little changed by the unstable mode, in which H117 moves most. So it's either a very loose saddle or that of another motion on the way, such as a group's turning. Values that rest on it are this path's, and a better path may lie lower."]}, "run_times": ["search for the lowest product with the learned potential PET-MAD and D3(BJ), 4 runs (113 to 120 atoms): 288 to 752 s each on 16 vCPUs (AMD EPYC).", "relaxations with the learned potential PET-MAD and D3(BJ) (115 atoms): 637 s on 8 vCPUs (AMD EPYC).", "search for the step's paths with the learned potential PET-MAD and D3(BJ), 2 runs (120 atoms): 9,403 to 12,731 s each on 16 vCPUs (AMD EPYC).", "starts for a second search with the learned potential PET-MAD and D3(BJ), 2 runs (120 atoms): 443 to 534 s each on 8 vCPUs (AMD EPYC).", "searches for saddles and their ends with a learned potential, and not DFT, 2 runs (120 atoms): 189 to 279 s each on one shared H100.", "single points on a second search's paths with the learned potential PET-MAD and D3(BJ), 2 runs (120 atoms): 508 to 1,173 s each on 4 vCPUs (AMD EPYC).", "first guesses at the step's saddles with the learned potential PET-MAD and D3(BJ) (117 atoms): 327 s on 16 vCPUs (Intel Xeon).", "relaxations with a learned potential, and not DFT (112 atoms): 31 s on one shared H100.", "checks of the proposed structures with the learned potential PET-MAD and D3(BJ) (117 atoms): 55 s on 8 vCPUs (AMD EPYC).", "search for adsorbed complexes with the learned potential PET-MAD and D3(BJ), 2 runs (120 atoms): 641 to 1,104 s each on 16 vCPUs (AMD EPYC).", "single points of a molecule or a capped cluster in HSE06-D3(BJ), ωB97M-V, r²SCAN+rVV10, in a triple-zeta basis, in PySCF, 11 runs (2 to 20 atoms): 6 to 207 s each on 8 vCPUs (AMD EPYC, Intel Xeon).", "CCSD(T) of a molecule or a capped cluster in a triple-zeta basis, with MP2 in a quadruple-zeta one, in PySCF, 6 runs (15 to 20 atoms): 318 to 1,942 s each on 16 vCPUs (AMD EPYC, Intel Xeon).", "CCSD(T) of a molecule or a capped cluster in a triple-zeta basis, with MP2 in a quadruple-zeta one, in PySCF, 5 runs (2 to 12 atoms): 6 to 54 s each on 8 vCPUs (AMD EPYC, Intel Xeon)."]}